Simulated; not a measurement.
{"formula": "CsErZnTe3", "space_group": "Cmcm", "property": "the band gap in LAK, TASK, mTASK or HLE17, semilocal stand-ins for a hybrid", "method": {"name": "a meta-GGA made for gaps, starting from the crystal as relaxed in r²SCAN+rVV10", "program": "VASP 6.6.1", "settings": {"functional": "mTASK"}, "run_in": "mTASK", "in_general": "Each meta-GGA is self-consistent on the ground state's structure and magnetic order, without spin–orbit coupling. In our tests against measured gaps, mean errors for s–p semiconductors and wide-gap insulators were: TASK +0.1 and −0.5 eV, mTASK +0.4 and +0.5, LAK −0.2 and −2.4, HLE17 −0.3 and −1.7, and r²SCAN −0.6 and −2.5. All were low for oxides with empty d shells, and TASK averaged −0.7 in oxides and fluorides. VASP gives the levels, and our own scripts find the band edges. Any check in GPAW calls Libxc through a wrapper of our own for LAK and HLE17, and makes some of its PAW files afresh.", "caveats": ["Our PAW files hold the 4f electrons of Er in the core, as those of a trivalent ion, so its 4f moments and levels are left out unless a method treats that shell by name."]}, "values": {"band_gap_in_mTASK_in_eV": 2.61, "excess_of_the_least_direct_gap_over_the_band_gap_in_mTASK_in_eV": 0}, "structure": {"cell": {"a": 4.353, "b": 16.746, "c": 11.537}, "sites": [["Cs", "4c", 0, 0.2552, 0.25], ["Er", "4a", 0, 0, 0], ["Zn", "4c", 0, 0.5402, 0.25], ["Te", "4c", 0, 0.942, 0.25], ["Te", "8f", 0, 0.3779, 0.5555]], "relaxed_in": "r²SCAN+rVV10", "starting_structure": "a measured one from the Crystallography Open Database"}, "notes_on_the_results": {"notes": ["Band gap in mTASK, by VASP, on the structure that r²SCAN+rVV10 gave: 2.61 eV, direct, at Γ.", "Band gap in r²SCAN+rVV10 itself, by our DFT code in the ground state: 1.71 eV, direct, at Γ."]}, "run_times": {"this_calculation": ["VASP, mTASK ground state and band-edge search (12 atoms, 24 k-points): 5.0 min on 16 vCPUs (Intel Xeon)."]}}